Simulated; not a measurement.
{"formula": "VAu5", "space_group": "Cmmm", "property": "band gap", "method": {"name": "HSE06, without phonons or spin–orbit coupling", "program": "dft", "known_error": "In our tests HSE06 closed several narrow gaps, of up to 0.3 eV, and an optical one of 0.75 eV. A zero can also be false where the real crystal has a lower symmetry."}, "notes": ["The remaining notes are on the crystal's structure and ground state.", "r²SCAN can give a metal moments that are too large, or that the real one lacks, and can choose the wrong order."], "structure": {"cell": {"a": 4.17, "b": 12.298, "c": 4.03}, "sites": [["V", "2a", 0, 0, 0], ["Au", "2c", 0.5, 0, 0.5], ["Au", "4i", 0, 0.337, 0], ["Au", "4j", 0, 0.1628, 0.5]], "relaxed_in": "r²SCAN", "starting_structure": "a calculated one from the Alexandria database"}, "values": {"band_gap_eV": 0.0}, "ground_state": {"method": "r²SCAN", "program": "dft", "energy_above_hull_meV_per_atom": 39, "band_gap_eV": 0.0, "band_gap_with_spin_orbit_eV": 0.0, "magnetic_order": "antiferromagnetic"}, "run_times": {"this_property": ["HSE06 single point with band energies (12 atoms, 75 k-points, bands at 14 k-points, spin-polarised): 15 min on 16 vCPUs (AMD EPYC).", "HSE06 single point (12 atoms, 75 k-points, spin-polarised): 18 min on 16 vCPUs (AMD EPYC).", "Together these used 8.8 vCPU-hours."]}}